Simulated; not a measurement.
{"formula": "La2O3", "space_group": "P-3m1", "property": "refractive index and optical absorption", "method": {"name": "r²SCAN by independent particles, moved to HSE06's gap, without excitons, local fields, phonons or spin–orbit coupling", "program": "dft", "known_error": "In our tests on 54 crystals with direct gaps over 1.2 eV, it missed the refractive index measured below the gap by 3% on average, while Abbe numbers were about a quarter too high, and absorption near the edge was often only half the measured."}, "notes": ["r²SCAN misplaces the f levels of La, so the transitions from or to them are unreliable.", "The remaining notes are on the crystal's structure and ground state.", "The gap in r²SCAN is typically 20 to 30% too narrow, by our tests."], "caution": "The crystal's structure or ground state is in some doubt; see the notes after the results.", "structure": {"cell": {"a": 3.935, "c": 6.126}, "sites": [["La", "2d", "1/3", "2/3", 0.2461], ["O", "1a", 0, 0, 0], ["O", "2d", "1/3", "2/3", 0.6461]], "relaxed_in": "r²SCAN", "starting_structure": "a calculated one from the Alexandria database"}, "values": {"refractive_index_at_long_wavelengths": 2.04, "electronic_permittivity": 4.15, "refractive_index_at_589_nm": 2.08, "refractive_index_at_589_nm_by_polarisation": {"across c": 2.08, "along c": 2.06}, "birefringence_at_long_wavelengths": 0.025, "birefringence_at_589_nm": 0.026, "abbe_number": 38, "onset_of_direct_absorption_at_1_per_μm_eV": 5.63, "onset_above_band_gap_eV": 0.34, "onset_of_direct_absorption_at_10_per_μm_eV": 5.76, "direct_absorption_at_589_nm_per_μm": 0, "efficiency_of_an_ideal_solar_cell_0.5_μm_thick_by_direct_absorption_percent": 0.0}, "measured": ["Measured: electronic permittivity 4 (refractive index squared).", "Measured: electronic permittivity 4 (from refractive index squared).", "Measured: refractive index 2.03 (at 589 nm, only one index listed).", "Measured: refractive index 1.89 (at 2000 nm).", "Measured: refractive index 2.03 (at 589 nm).", "Measured: refractive index 2."], "ground_state": {"method": "r²SCAN", "program": "dft", "energy_above_hull_meV_per_atom": 0, "magnetic_order": "none"}, "notes_on_the_results": {"notes": ["Every transition is moved up by 1.07 eV, which makes the least direct gap 5.42 eV, as in HSE06. The band gap in HSE06 is 5.29 eV, and without phonons nothing is absorbed between the two.", "The transition across r²SCAN's least direct gap, at K, is weak: its Kane energy 2|p|²/m is 0.09 eV, as a mean over polarisations (0.00 across c and 0.26 along c). The first transition at that point whose mean Kane energy is 1 eV or more lies 1.49 eV higher.", "Some polarisation reaches 1 per μm at 5.52 eV, and at 5.64 eV all of them do, a spread of 0.13 eV. By axis, it is first reached at 5.64 eV across c and 5.52 eV along c.", "Up to 12 eV, the mean ε₂, smoothed, has peaks of 6.1 at 8.0 eV, 6.4 at 8.9 eV and 7.3 at 11.5 eV.", "The onsets share the error of HSE06's gap. In our tests on crystals other than halides to which it gave 4 to 6 eV, HSE06 missed 14 measured band gaps by 0.4 eV on average, nearly always too narrow, and 28 edges of absorption by as much, either way.", "The remaining notes are on the crystal's structure and ground state.", "The crystal's relaxation moved far from the starting structure.", "The crystal's relaxation began in space group C2/m with 15 atoms in the primitive cell, and ended within 0.03 Å of the higher symmetry of space group P-3m1."]}, "run_times": {"this_property": ["HSE06 single point with band energies (5 atoms, 75 k-points, bands at 7 k-points): 7 s on 16 vCPUs (AMD EPYC).", "r²SCAN single point with independent-particle optics, 2 runs (5 atoms, 240 k-points): 5 s (1 k-point for the optics, 35 empty bands) and 5.3 min (42 empty bands) on 4 vCPUs (Intel Xeon).", "Together these used 23 vCPU-minutes."]}}